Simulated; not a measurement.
{"formula": "Ag9Al2Sn", "space_group": "P4/mmm", "property": "optical response and colour of a metal", "method": {"name": "r²SCAN", "program": "dft", "known_error": "In our tests on 21 metals, its reflectance near 633 nm missed the measured one by 4 percentage points in the median, but by 19 to 28 in copper, TiN and AuAl₂, and in an earlier test by 38 in VN."}, "notes": ["The spectrum is that of independent particles, without local fields or spin–orbit coupling. The free electrons' damping isn't calculated, but taken as 0.1 eV. The transitions between bands are smeared by 0.1 eV, and their lifetimes, which would smooth peaks and dips, are left out.", "A reflectance is a flat surface's at normal incidence, and the colour is that of its mirror reflection in daylight. They and ε are means over polarisations. The film is free-standing and has that mean ε, and the sunlight is AM1.5G. The sphere is far smaller than the wavelength, and a value for a range is a mean over photon energy. The dip is the lowest clear local minimum from 390 to 750 nm, and its place is only rough.", "r²SCAN puts the filled d bands of Ag too high, so any transitions from them begin too low, in a true metal by some tenths of an eV.", "The lowest plasmon is taken as the first energy at which ε₁ rises through zero with an ε₂ under 2, or under 5 if that zero is sharp.", "The remaining notes are on the crystal's structure and ground state.", "r²SCAN puts grey tin, the reference for Sn, about 0.1 eV per atom too far below white tin, the metal (against the real difference in Mehl et al., arXiv:2010.07168). So a metal's formation energy can be about 0.1 eV too high for each Sn atom, as our fit to measured intermetallics also finds, with a wide scatter. That changes its energy above the hull only where elemental Sn is a competing phase."], "values": {"unscreened_plasma_energy_of_free_electrons_eV": 7.4, "least_unscreened_plasma_energy_over_polarisations_eV": 6.9, "polarisation_of_plasmon_and_onset": "none, as they are those of the mean ε", "lowest_plasmon_eV": null, "interband_onset_eV": null, "reflectance_percent": {"450 nm": 60, "550 nm": 79, "633 nm": 85, "650 nm": 85}, "permittivity_at_633_nm": {"ε1": -19, "ε2": 8.1}, "dip_in_reflectance": {"wavelength_nm": 420, "reflectance_percent": 56}, "interband_ε2": {"0.5 eV": 76, "0.75 eV": 32, "1 eV": 31, "1.25 eV": 22, "1.5 eV": 14, "2 eV": 7.0, "3 eV": 7.5, "5 eV": 4.5}, "plasmonic_quality_−ε1/ε2_at_633_nm": 2.3, "colour_CIELAB": {"L*": 91, "a*": -1, "b*": 14, "C*": 14}, "sunlight_absorbed_by_an_opaque_piece_percent": 19, "daylight_through_a_10_nm_film_percent": 39, "width_of_hyperbolic_range_eV": 0.0, "absorption_of_a_small_sphere_in_water_um2_per_um3": {"400 to 700 nm": 23, "700 to 1350 nm": 1.8}, "mean_interband_ε2_from_800_to_2500_nm": 30}, "structure": {"cell": {"a": 4.1, "c": 12.417}, "sites": [["Ag", "1a", 0, 0, 0], ["Ag", "2e", 0, 0.5, 0.5], ["Ag", "2g", 0, 0, 0.3387], ["Ag", "4i", 0, 0.5, 0.1782], ["Al", "2h", 0.5, 0.5, 0.3379], ["Sn", "1c", 0.5, 0.5, 0]], "relaxed_in": "r²SCAN", "starting_structure": "a calculated one from the Alexandria database"}, "ground_state": {"method": "r²SCAN", "program": "dft", "energy_above_hull_meV_per_atom": 58, "magnetic_order": "none"}, "notes_on_the_results": {"notes": ["The free electrons' plasma energy is 7.40 eV (7.6 across c and 6.9 along c). The mean ε₁ first rises through zero at 8.74 eV, but with an ε₂ of 2.1 that is too damped to count as a plasmon. With such a loss a zero counts only if its width is under a fifth of its energy, and this one's width is more than that energy. The mean ε has no plasmon up to 22 eV.", "Up to 8 eV, the mean ε₂ of the transitions between bands has a local peak of 7.5 at 3.0 eV. It is already over 1 at 0.3 eV, the lowest energy that is looked at, so no onset is given.", "The absorption of a small sphere of it in water has no strong, clear peak between 0.5 and 5 eV, but rises to 93 μm² per μm³ by 5 eV. The sphere's plasmon needs ε₁ near −3.5 and a small ε₂."]}, "run_times": {"this_property": ["r²SCAN single point with independent-particle optics (12 atoms, 288 k-points, 161 bands, k·p interpolation between the k-points): 3.9 min on 4 vCPUs (Intel Xeon)."]}}